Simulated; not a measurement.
{"formula": "SrGd2F8", "space_group": "C2/m", "property": "electric field gradients and quadrupole couplings", "method": {"name": "r²SCAN", "program": "dft", "known_error": "In our tests on 74 crystals, none a known magnet or with a U, 83 quadrupole couplings lay typically 10% from the measured ones, but small ones can be far off, and in four salts with nearly degenerate d orbitals Fe's Mössbauer splittings were mostly 1.6 to 3 times too large."}, "notes": ["The gradients are for atoms at rest. Vzz is the tensor's principal value of largest size. A coupling is the size of eQVzz/h, for the isotope's tabulated quadrupole moment Q (Stone, IAEA, INDC(NDS)-0833, 2021). A site's number counts its element's sites in the structure's order.", "Spin–orbit coupling is left out, which can move the gradients at and beside Gd. In our tests it moved some heavy elements' by next to nothing, and Bi's in Bi₂Se₃ by over half.", "The gradient at Gd is less sure than the known error says: in our tests on three metals, Gd's was 0.4 to 1.6 times the measured one.", "The gradients are those of the magnetic state, whose order, uneven filling of the orbitals or slight distortion can give a site a gradient or an asymmetry that the structure's symmetry forbids. Where it makes a site's atoms differ, the largest is given. An NQR line leaves out the hyperfine field of that order, which would split it.", "The remaining notes are on the crystal's structure and ground state.", "The gap of a halide in r²SCAN is typically 25 to 35% too narrow, by our tests.", "r²SCAN can choose the wrong magnetic order, or give one to a crystal that really has none."], "caution": "Some of these results are doubtful; see the notes after them.", "values": {"sites": {"Sr": {"Vzz_1e21_V_per_m2": 4.57, "asymmetry": 0.3, "isotope": "87Sr", "quadrupole_coupling_size_MHz": 33.7, "highest_NQR_line_MHz": 5.58}, "Gd": {"Vzz_1e21_V_per_m2": 11.2, "asymmetry": 0.12, "Vzz_axis": "at 51° to its shortest bond (to F)", "isotope": "155Gd", "quadrupole_coupling_size_MHz": 343, "highest_NQR_line_MHz": 172}, "F1": {"Vzz_1e21_V_per_m2": 2.79, "asymmetry": 0.81}, "F2": {"Vzz_1e21_V_per_m2": -4.49, "asymmetry": 0.19}, "F3": {"Vzz_1e21_V_per_m2": -1.61, "asymmetry": 0.69}}}, "structure": {"cell": {"a": 6.989, "b": 10.38, "c": 4.256, "beta": 102.39}, "sites": [["Sr", "2a", 0, 0, 0], ["Gd", "4h", 0, 0.3217, 0.5], ["F", "4g", 0, 0.2433, 0], ["F", "4i", 0.3752, 0, 0.201], ["F", "8j", 0.1885, 0.1343, 0.5729]], "relaxed_in": "r²SCAN", "starting_structure": "a calculated one, made by putting other elements into a structure from the Materials Project or the Crystallography Open Database and relaxing it with the learned potential PET-OMat"}, "ground_state": {"method": "r²SCAN", "program": "dft", "energy_above_hull_meV_per_atom": 26, "magnetic_order": "antiferromagnetic", "kind_of_order_is_decided_in_this_method": false}, "notes_on_the_results": {"notes": ["Where the asymmetry is near 1, Vzz's sign and axis say little.", "The remaining notes are on the crystal's structure and ground state.", "The magnetic order is undecided, since the lowest states are too close to rank with confidence.", "The gap depends on the order: in r²SCAN and on the same k-points, another state, with a net moment of 14.0 μB per formula unit, has a gap that is 0.11 eV narrower."]}, "run_times": {"this_property": ["r²SCAN single point with electric field gradients (11 atoms, 270 k-points, spin-polarised): 48 s on 16 vCPUs (Intel Xeon)."]}}